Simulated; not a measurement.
{"material": "bilayer ZrTiSe₄", "family": "van der Waals bilayers", "design": {"layer": "ZrTiSe4"}, "joint": "bilayer ZrTiSe₄", "method": "Two layers in vacuum, at 0 K, with their atoms and lattice relaxed in r²SCAN+rVV10 (PAW, 500 eV, and 700 eV for the lattice). They are also pressed up to 1.2 Å closer and relaxed again, and the lower minimum is kept. Stiffnesses are those between the layers' centres of mass, with each plane of atoms free to move as a whole, and that for shear is the mean of two directions. The parted layers keep the joint's lattice. Where a crystal has two unlike gaps that alternate, only one is calculated. Band gaps are found on a k-mesh, where any spin–orbit shift is r²SCAN's, and any shift to HSE06 is interpolated from a mesh that may be coarser. Energies and forces have no spin–orbit coupling or dipole correction. No other stacking, magnetic order or charge-density wave is sought.", "check_against_measurements": {"summary": "Against the shear modes of few-layer graphene, hBN and 18 stacks of chalcogenides, measured by Raman scattering or pump and probe, the mean shear stiffness was 38% off in a change between two of them, and it met the check's bar only without Bi₂Te₃ (Zhao et al., 2014), which had been set aside beforehand. It was too low in every case, and by 26 to 62% in the tellurides, among them MnBi₂Te₄ (Bartram et al., 2022), the only magnet or ternary, and one crystal's softer direction was threefold off (Froehlicher et al., 2017). Against breathing modes the normal stiffness was too low in 17 of 20 crystals, and most of its error is from Bi₂Te₃ and MnBi₂Te₄, whose measurements others contradict. The gap was 0.15 Å wider on average than 26 bulk crystals' (Crystallography Open Database), or 0.08 Å without the four whose outermost atoms are pnictogens. The work of separation missed its bar, and at 0.19 J/m² off in a change did no better than predicting none.", "properties": {"shear stiffness": {"bar": "met", "least_change_taken_as_resolved": "40%"}, "normal stiffness": {"bar": "missed, with an error in a change of 76% on all 20 crystals, against a bar of 28%, and 104% for predicting no change", "least_change_taken_as_resolved": "80%"}, "gap between the layers": {"bar": "missed, with an error in a change of 0.33 Å, against a bar of 0.15, and 0.64 for predicting no change", "least_change_taken_as_resolved": "0.35 Å"}}, "failed": {"work of separation": "an error in a change of 0.19 J/m², against a bar of 0.10 and 0.19 for predicting no change"}}, "start": "The layers began as they lie in a library's structure of the crystal, which a learned potential had relaxed. Their gap began at 3.48 Å. Once relaxed, they were pressed 1.2 Å closer and relaxed again, which led to the same energy, within 0.002 J/m².", "spins": "The calculation has no spin polarisation.", "k_mesh": [15, 9], "values": {"normal_stiffness_GPa_per_nm": 63.8, "breathing_mode_per_cm": 33.4, "breathing_mode_share_of_rigid_motion": 1.0, "shear_stiffness_GPa_per_nm": 19.6, "shear_modes_per_cm": [18.4, 18.6], "gap_between_outermost_nuclei_angstrom": 2.996, "nearest_atoms": "Se–Se", "nearest_distance_angstrom": 3.67, "work_of_separation_J_per_m2": 0.312, "rigid_pull_angstrom_and_J_per_m2": [[-0.3625, 0.064], [-0.1825, 0.0133], [-0.0025, 0.0], [0.1775, 0.0086], [0.3575, 0.029], [0.5375, 0.0548], [0.7175, 0.0822], [0.8975, 0.1088], [1.0775, 0.1335]], "one_layer_as_it_lies_in_the_joint": {"method": "HSE06 plus r²SCAN's spin–orbit shift", "band_gap_eV": 0.43}, "bilayer": {"method": "HSE06 plus r²SCAN's spin–orbit shift", "band_gap_eV": 0.36}}, "structure_before_relaxing": {"lattice_angstrom": [[3.6794, 0.0, 0.0], [0.0, 6.3978, 0.0], [0.0, 0.0, 25.92]], "symbols": ["Zr", "Se", "Ti", "Se", "Se", "Se", "Zr", "Se", "Ti", "Se", "Se", "Se"], "positions_angstrom": [[1.84, 3.199, 9.63], [0.0, 4.348, 8.037], [0.0, 0.0, 9.63], [0.0, 2.05, 11.222], [1.84, 5.409, 11.166], [1.84, 0.989, 8.094], [1.84, 3.174, 16.29], [0.0, 4.323, 14.698], [0.0, 6.373, 16.29], [0.0, 2.025, 17.883], [1.84, 5.385, 17.826], [1.84, 0.964, 14.754]], "layer": [0, 0, 0, 0, 0, 0, 1, 1, 1, 1, 1, 1]}, "structure": {"lattice_angstrom": [[3.675, 0.0, 0.0], [0.0, 6.3704, 0.0], [0.0, 0.0, 25.92]], "symbols": ["Zr", "Se", "Ti", "Se", "Se", "Se", "Zr", "Se", "Ti", "Se", "Se", "Se"], "positions_angstrom": [[1.837, 3.173, 9.891], [0.0, 4.319, 8.331], [0.0, -0.008, 9.904], [0.0, 2.037, 11.463], [1.837, 5.373, 11.413], [1.837, 0.973, 8.379], [1.837, 3.172, 16.031], [0.0, 4.309, 14.459], [0.0, 6.354, 16.019], [0.0, 2.027, 17.592], [1.837, 5.373, 17.543], [1.837, 0.972, 14.51]], "layer": [0, 0, 0, 0, 0, 0, 1, 1, 1, 1, 1, 1]}, "run_times": ["r²SCAN+rVV10 relaxation of the lattice in the DFT code, 2 runs (12 atoms): 103 to 187 s each on 16 vCPUs (AMD EPYC).", "r²SCAN+rVV10 relaxation (12 atoms): 12 s on 16 vCPUs (AMD EPYC).", "r²SCAN+rVV10 relaxation, 2 runs (6 atoms): 207 to 209 s each on 4 vCPUs (Intel Xeon).", "r²SCAN+rVV10 single points, 6 runs (12 atoms): 145 to 392 s each on 16 vCPUs (AMD EPYC, Intel Xeon).", "r²SCAN+rVV10 band edges, 4 runs (6 to 12 atoms): 6 to 55 s each on 16 vCPUs (AMD EPYC, Intel Xeon).", "r²SCAN spin–orbit band edges, 2 runs (6 to 12 atoms): 70 to 218 s each on 16 vCPUs (AMD EPYC).", "HSE06 band edges, 2 runs (6 to 12 atoms): 93 to 302 s each on 16 vCPUs (AMD EPYC)."]}